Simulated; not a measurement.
{"formula": "Sc7Cl12", "space_group": "R3", "property": "effective masses", "method": {"name": "r²SCAN without spin–orbit coupling or phonons, as the bare bands' conductivity masses, averaged over each edge's carriers at 300 K", "program": "The DFT code and BoltzTraP2 26.3.1", "known_error": "We have no test on magnets or on bands as narrow as its electrons' and holes', whose masses depend strongly on the functional, and whose real carriers often hop as small polarons."}, "notes": ["A carrier's mass is the harmonic mean over directions.", "The distance to the next band is the least at one k-point, among the states within 0.1 eV of the edge.", "The moments are held in their order, which a real crystal may have lost at 300 K. Another order, even of nearly the same energy, can halve or double a heavy mass.", "The remaining notes are on the crystal's structure and ground state.", "r²SCAN can choose the wrong magnetic order, or give one to a crystal that really has none."], "caution": "Some of these results are doubtful; see the notes after them.", "structure": {"cell": {"a": 13.04, "c": 8.891}, "sites": [["Sc", "3a", 0, 0, 0], ["Sc", "9b", 0.0429, 0.8837, 0.3288], ["Sc", "9b", 0.1636, 0.0444, 0.6254], ["Cl", "9b", 0.0234, 0.439, 0.139], ["Cl", "9b", 0.0482, 0.875, 0.8163], ["Cl", "9b", 0.1032, 0.7466, 0.1521], ["Cl", "9b", 0.1861, 0.0519, 0.1449]], "relaxed_in": "r²SCAN", "starting_structure": "a calculated one from the Materials Project"}, "values": {"electron_mass_mₑ": 8.9, "electron_masses_by_direction_mₑ": {"in the ab plane": 8.2, "along c": 11}, "electron_density_of_states_mass_mₑ": 7.5, "effective_density_of_conduction_states_at_300_K_per_cm3": 5.1e+20, "distance_to_the_next_conduction_band_of_its_spin_eV": 0.01, "hole_mass_mₑ": 34, "hole_masses_by_direction_mₑ": {"in the ab plane": 38, "along c": 28}, "hole_density_of_states_mass_mₑ": 9.8, "effective_density_of_valence_states_at_300_K_per_cm3": 7.7e+20, "distance_to_the_next_valence_band_of_its_spin_eV": 0.25}, "ground_state": {"method": "r²SCAN", "program": "dft", "energy_above_hull_meV_per_atom": 22, "magnetic_order": "antiferromagnetic"}, "notes_on_the_results": {"notes": ["The gap of these bands, 0.62 eV, is well under HSE06's, 1.36, so their edges may be other states than the real ones, or have other shapes.", "The magnetic cell is twice as large as the crystal's primitive cell. That folds the bands, so the next band can be the same one, brought from another wavevector.", "The remaining notes are on the crystal's structure and ground state.", "The crystal's relaxation began in space group R-3 with 19 atoms in the primitive cell, and didn't keep that symmetry.", "Without a U, the gap in r²SCAN of a compound with moments on an open d shell can be several times too narrow."]}, "run_times": {"this_property": ["r²SCAN single point with band energies, 4 runs (38 atoms, 54 k-points, spin-polarised): from 51 s (bands at 15 k-points) to 7.8 min (bands at 320 k-points) on 16 vCPUs (AMD EPYC), summing to 20 min.", "BoltzTraP2, band interpolation and Boltzmann transport (38 atoms, 28 bands, 95 irreducible k-points): 6 s on 4 vCPUs (AMD EPYC).", "Together these used 5.2 vCPU-hours."]}}